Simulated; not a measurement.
{"title": "On amorphous ZrF₄, one Zr atom takes 1 py", "sort": "ligand addition", "process": "A model of a step in thermal atomic layer etching. Materials and reagents are varied systematically, so this pair needn't be a known or workable etch.", "surface": "amorphous ZrF₄. The reacting atom is one of the top Zr atoms, chosen for its low coordination. It starts with 6 F as neighbours, of which 1 F is terminal.", "notation": "Each energy is that of its equation's right side less the left, so it's negative where energy is released. What isn't in square brackets is a gas. py is pyridine.", "series": [{"series": "On fluorides and fluorinated surfaces, a metal atom takes 1 py", "what_changes": "the surface", "here": "amorphous ZrF₄"}, {"series": "On surfaces of ZrF₄, a metal atom takes 1 py", "what_changes": "the face or the site", "here": "amorphous ZrF₄"}, {"series": "On amorphous ZrF₄, one Zr atom takes 1 of a neutral base", "what_changes": "the ligand", "here": "py"}, {"series": "On amorphous ZrF₄, one Zr atom takes one py after another", "what_changes": "their number", "here": 1}], "method": {"slab": "The slab is the lowest of 16 melts that were quenched within about 25 ps by the learned potential PET-MAD with D3(BJ). Both its sides were relaxed in r²SCAN+rVV10 before its lowest atoms were held. For this record DFT relaxed all but the 29 held atoms of the slab's 105 (Zr₂₁F₈₄), in a periodic cell of 11.80 by 11.80 Å at 90° (1.39 nm²) that is 32.5 Å high.", "dft": "Plane-wave PAW DFT in our DFT code, with a cutoff of 570 eV (around which the plane waves fade out), the Γ point alone, Gaussian smearing of 0.02 eV and a dipole correction. Each gas is one molecule in a box, at the same cutoff. Structures were converged on r²SCAN+rVV10's own forces, to 0.03 eV/Å unless a doubt says otherwise, by our optimiser, in which a learned potential only chooses the next point. Each energy is then a single point with a search for lower electronic states, magnetic ones included. The values in HSE06-D3(BJ), rev-vdW-DF2, RPBE and ωB97M-V are such single points on r²SCAN+rVV10's structures, and not those methods' own minima or saddles. RPBE has no dispersion term, so can put a state that dispersion binds, as it does a large adsorbed molecule, far too high.", "search": "Each changed surface was searched with the potential PET-MAD-S 1.6, learned from r²SCAN without spin, with D3(BJ) added, in 144 to 480 relaxations from random starts, short hot dynamics, ligands placed anew and hops of anions. Only forms in which every ligand is whole and bonded to the reacting atom, and no other metal atom has moved by over 1.6 Å, were counted. Those counts include a deeper search, from new starts and with more moves of anions, for the surface without its Zr atom and 4 F. Molecules' shapes and spins were searched with the learned potential OrbMol-v2. DFT relaxed the lowest one or few of each, and its own lowest is given. A lower form may exist."}, "known_errors": ["This sort of step hasn't been checked against measurements on surfaces.", "Those repeats were made without any deeper search. On halides, slabs with 1.5 to 2.1 times the atoms changed 12 cases' energies by 0.076 eV on average (2.1% of their mean size), and by at most 0.22. VASP, on the same structures and where it found the same total moments, changed 26 cases' energies by 0.035 eV on average (1.3% of their mean size), and by at most 0.18. A finer k-mesh changed 24 cases' energies by 0.007 eV on average (0.2% of their mean size), and by at most 0.08.", "With two or more ligands on the atom, one search alone can miss a far lower form. ", "Molecules and crystals passed our check of the changes between like cases, against measured or tabulated enthalpies, which include the vibrations that these energies lack. r²SCAN+rVV10's mean errors, with their shares of the enthalpies' mean size, were 0.17 eV (5%) for 19 sublimations of halides, 0.10 eV (9%) for 13 gaseous dimers and adducts, 0.31 eV (33%) for 9 gas reactions that each exchange two to four F for Cl (half of it from InF₃ alone) and 0.33 eV (35%) for 4 reactions that form gaseous acetylacetonates. In the first two groups its values mostly lie above the enthalpies. On r²SCAN+rVV10's structures the four shares were 4, 8, 50 and 52% in HSE06-D3(BJ); 11, 10, 39 and 46% in rev-vdW-DF2; 43, 42, 41 and 53% in RPBE; 4, 5, 35 and 24% in ωB97M-V.", "Energies are electronic ones, extrapolated to no smearing, with no zero-point, thermal or entropy terms and no spin–orbit coupling. They hold for this slab and coverage, and the slab's size wasn't varied for this case.", "These are differences between minima. No barrier was calculated, nor any decomposition of the ligands, and each gas is the one written molecule, though some would condense or form larger ones."], "doubts": ["An amorphous surface has many unlike sites, and this is one site of one small model."], "values": [{"quantity": "energy to take up the last ligand", "definition": "[the starting surface] + pyridine → [the surface with 1 py on its Zr atom]", "eV": {"r²SCAN+rVV10": -1.63, "HSE06-D3(BJ)": -1.52, "rev-vdW-DF2": -1.39, "RPBE": -0.42, "ωB97M-V": -1.6}, "agreement": "The 4 methods with dispersion agree on the sign, and span 0.24 eV, or 15% of r²SCAN+rVV10's value. RPBE, without dispersion, has the same sign as r²SCAN+rVV10."}, {"quantity": "energy for the atom to leave with its ligands", "definition": "[the surface with 1 py on its Zr atom] → [the surface without its Zr atom and 4 F] + ZrF₄(py)", "eV": {"r²SCAN+rVV10": 3.47, "HSE06-D3(BJ)": 3.19, "rev-vdW-DF2": 2.78, "ωB97M-V": 3.45}}, {"quantity": "energy for the atom to leave as its plain halide", "definition": "[the starting surface] → [the surface without its Zr atom and 4 F] + ZrF₄", "eV": {"r²SCAN+rVV10": 2.97, "HSE06-D3(BJ)": 2.73, "rev-vdW-DF2": 2.39, "ωB97M-V": 2.97}}, {"quantity": "energy of the whole removal from this site", "definition": "[the starting surface] + pyridine → [the surface without its Zr atom and 4 F] + ZrF₄(py)", "eV": {"r²SCAN+rVV10": 1.84, "HSE06-D3(BJ)": 1.67, "rev-vdW-DF2": 1.39, "ωB97M-V": 1.85}}], "states": {"about": "All of these are r²SCAN+rVV10's, unless a key names another method. An atom's number is its place in the cell, and a bonded neighbour is any atom within about 1.3 times the sum of the covalent radii. A slab's gap and edges are those of the whole thin slab at its k-points, surface states and underside included, so they aren't the material's own. Where a molecule has no bound empty level, its LUMO is a state of its box. The dipole is the whole cell's, and is positive where its positive end is on top. Numbers differ from state to state. Positions are those of the reacting atom, its ligands and their bonded neighbours, or of the atoms around a vacancy, with the vacuum along +z.", "each": [{"state": "the starting surface", "formula": "Zr₂₁F₈₄", "bonded_neighbours_Å": {"Zr91": "F26 1.87, F61 2.02, F31 2.03, F56 2.04, F35 2.05, F71 2.12"}, "bonds_that_tie_it_to_the_surface_Å": {"Zr91": [2.02, 2.03, 2.04, 2.05, 2.12]}, "bader_charges_e": {"Zr91": 2.89}, "gap_eV": {"r²SCAN+rVV10": 5.57, "HSE06-D3(BJ)": 7.06}, "band_edges_from_the_vacuum_eV": {"r²SCAN+rVV10": {"highest_filled": -10.66, "lowest_empty": -5.09}, "HSE06-D3(BJ)": {"highest_filled": -11.84, "lowest_empty": -4.78}}, "dipole_e_Å": -0.31, "positions_Å": "F26 0.28 5.49 17.56; F31 -1.58 5.10 15.17; F35 2.39 5.20 15.39; F56 0.40 7.38 15.39; F61 0.55 3.36 15.47; F71 0.56 5.50 13.59; Zr91 0.37 5.36 15.69"}, {"state": "the surface with 1 py on its Zr atom", "formula": "Zr₂₁C₅H₅NF₈₄", "other_starts_relaxed_by_dft_lie_higher_by_eV": [0.0, 0.0, 0.06], "bonded_neighbours_Å": {"Zr91": "F26 1.90, F61 2.04, F56 2.08, F35 2.11, F31 2.13, F71 2.14, N106 2.31"}, "bonds_that_tie_it_to_the_surface_Å": {"Zr91": [2.04, 2.08, 2.11, 2.13, 2.14]}, "ligands'_bonds_to_metal_atoms_Å": ["py: N106–Zr91 2.31"], "rise_from_its_starting_place_Å": 0.05, "bader_charges_e": {"Zr91": 2.85, "N106": -1.36, "sum over the ligands": 0.18}, "gap_eV": {"r²SCAN+rVV10": 3.74, "HSE06-D3(BJ)": 4.49}, "band_edges_from_the_vacuum_eV": {"r²SCAN+rVV10": {"highest_filled": -7.65, "lowest_empty": -3.91}, "HSE06-D3(BJ)": {"highest_filled": -8.09, "lowest_empty": -3.6}}, "dipole_e_Å": 0.63, "positions_Å": "F26 1.13 6.00 17.38; F31 -1.62 5.43 14.97; F35 2.40 5.15 15.24; F56 0.33 7.44 15.34; F61 0.55 3.40 15.34; F71 0.54 5.54 13.62; Zr91 0.36 5.40 15.75; N106 -1.07 4.51 17.33; C107 -1.24 3.22 17.66; C108 -2.23 2.82 18.54; C109 -3.08 3.78 19.08; C110 -2.90 5.11 18.74; C111 -1.88 5.44 17.87; H112 -0.56 2.51 17.21; H113 -2.34 1.77 18.77; H114 -3.88 3.49 19.75; H115 -3.54 5.89 19.13; H116 -1.71 6.47 17.57"}, {"state": "pyridine", "formula": "C₅H₅N", "bader_charges_e": {"N1": -1.24}}, {"state": "the surface without its Zr atom and 4 F", "formula": "Zr₂₀F₈₀", "other_starts_relaxed_by_dft_lie_higher_by_eV": [0.04, 0.15, 0.18, 0.2], "bonded_neighbours_Å": {"F26": "Zr81 1.88", "F67": "Zr86 2.07, Zr82 2.27", "Zr81": "F26 1.88, F5 2.03, F22 2.06, F23 2.13, F55 2.13, F24 2.14, F15 2.39", "Zr82": "8 F at 1.87 to 2.27", "Zr86": "8 F at 2.04 to 2.71", "F34": "Zr90 1.88", "Zr100": "F20 1.88, F30 1.91, F47 2.07, F39 2.08, F45 2.10, F68 2.21", "Zr91": "F40 1.86, F33 2.06, F15 2.08, F19 2.12, F18 2.14, F1 2.26, F58 2.27"}, "gap_eV": {"r²SCAN+rVV10": 5.75, "HSE06-D3(BJ)": 7.24}, "dipole_e_Å": -0.05, "positions_Å": "F26 10.08 4.78 15.34; F34 16.35 15.96 15.55; F67 12.20 6.80 13.77; Zr81 9.21 3.91 13.92; Zr82 11.97 9.03 14.14; Zr86 11.76 6.28 11.81; Zr91 7.92 8.02 14.15; Zr100 13.15 12.91 14.83"}, {"state": "ZrF₄(py)", "formula": "ZrC₅H₅NF₄", "bonded_neighbours_Å": {"Zr1": "F2 1.91, F4 1.92, F3 1.93, F5 1.93, N6 2.44"}, "bader_charges_e": {"Zr1": 2.76, "F2": -0.71, "F3": -0.72, "F4": -0.71, "F5": -0.72, "N6": -1.34}, "homo_lumo_gap_eV": {"r²SCAN+rVV10": 4.95, "HSE06-D3(BJ)": 5.73}, "positions_Å": "Zr1 10.26 7.62 7.49; F2 8.99 8.50 6.35; F3 11.66 8.75 8.16; F4 11.28 6.62 6.21; F5 9.56 6.15 8.51; N6 9.06 8.83 9.24; C7 7.98 8.29 9.82; C8 7.20 8.99 10.73; C9 7.56 10.29 11.06; C10 8.68 10.84 10.46; C11 9.40 10.08 9.56; H12 7.75 7.27 9.55; H13 6.34 8.51 11.18; H14 6.97 10.86 11.77; H15 9.00 11.85 10.69; H16 10.29 10.46 9.08"}, {"state": "ZrF₄", "formula": "ZrF₄", "bonded_neighbours_Å": {"Zr1": "F5 1.90, F3 1.90, F2 1.90, F4 1.90"}, "bader_charges_e": {"Zr1": 2.75}}]}, "run_times": ["r²SCAN+rVV10 relaxation in our DFT code, with the learned potential PET-MAD choosing the steps, 15 runs (100 to 116 atoms): 66 to 453 s each on 16 vCPUs (AMD EPYC, Intel Xeon).", "r²SCAN+rVV10 single point in our DFT code, with a search for lower electronic states, 15 runs (100 to 116 atoms): 83 to 688 s each on 16 vCPUs (AMD EPYC, Intel Xeon).", "search for low forms with the learned potential PET-MAD and D3(BJ), 6 runs (100 to 116 atoms): 1,193 to 4,433 s each on 16 vCPUs (AMD EPYC, Intel Xeon).", "rev-vdW-DF2 single point in our DFT code, with a search for lower electronic states, 4 runs (100 to 116 atoms): 82 to 153 s each on 16 vCPUs (AMD EPYC, Intel Xeon, Intel Xeon 6975P-C).", "RPBE single point in our DFT code, with a search for lower electronic states, 4 runs (100 to 116 atoms): 38 to 93 s each on 16 vCPUs (AMD EPYC, Intel Xeon, Intel Xeon 6975P-C).", "HSE06-D3(BJ) single point in our DFT code, with a search for lower electronic states, 3 runs (100 to 105 atoms): 17 s each on one H100.", "ωB97M-V single point in our DFT code, with a search for lower electronic states, 3 runs (100 to 105 atoms): 43 to 83 s each on one H100.", "HSE06-D3(BJ) single point in our DFT code, with a search for lower electronic states (116 atoms): 855 s on 16 vCPUs (Intel Xeon).", "ωB97M-V single point in our DFT code, with a search for lower electronic states (116 atoms): 4,533 s on 16 vCPUs (Intel Xeon).", "search for a molecule's low forms with the learned potential OrbMol-v2, 3 runs (5 to 16 atoms): 13 to 56 s each on 8 vCPUs (AMD EPYC, Intel Xeon).", "r²SCAN+rVV10 relaxation of a molecule in our DFT code, with the learned potential OrbMol-v2 choosing the steps, 3 runs (5 to 16 atoms): 17 to 208 s each on 16 vCPUs (AMD EPYC).", "r²SCAN+rVV10 single point of a molecule in our DFT code, with a search for lower electronic states, 2 runs (5 to 11 atoms): 44 to 74 s each on 8 vCPUs (AMD EPYC).", "rev-vdW-DF2 single point of a molecule in our DFT code, with a search for lower electronic states, 2 runs (5 to 11 atoms): 20 to 30 s each on 8 vCPUs (AMD EPYC).", "RPBE single point of a molecule in our DFT code, with a search for lower electronic states, 2 runs (5 to 11 atoms): 12 to 16 s each on 8 vCPUs (AMD EPYC).", "HSE06-D3(BJ) single point of a molecule in our DFT code, with a search for lower electronic states (11 atoms): 37 s on 8 vCPUs (AMD EPYC).", "ωB97M-V single point of a molecule in our DFT code, with a search for lower electronic states (11 atoms): 92 s on 8 vCPUs (AMD EPYC).", "r²SCAN+rVV10 single point of a molecule in our DFT code, with a search for lower electronic states (16 atoms): 63 s on 16 vCPUs (AMD EPYC).", "rev-vdW-DF2 single point of a molecule in our DFT code, with a search for lower electronic states (16 atoms): 104 s on 16 vCPUs (Intel Xeon).", "RPBE single point of a molecule in our DFT code, with a search for lower electronic states (16 atoms): 31 s on 16 vCPUs (Intel Xeon).", "HSE06-D3(BJ) single point of a molecule in our DFT code, with a search for lower electronic states (16 atoms): 50 s on 16 vCPUs (AMD EPYC).", "ωB97M-V single point of a molecule in our DFT code, with a search for lower electronic states (16 atoms): 331 s on 16 vCPUs (Intel Xeon).", "HSE06-D3(BJ) single point of a molecule in our DFT code, with a search for lower electronic states (5 atoms): 12 s on one H200.", "ωB97M-V single point of a molecule in our DFT code, with a search for lower electronic states (5 atoms): 14 s on one H200."]}